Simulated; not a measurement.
{"formula": "AgPbAsS3", "space_group": "P2_1/c", "property": "point defect", "of": {"defect": "Tm on Ag's site"}, "method": {"name": "r²SCAN supercell at one k-point, searched from several starting structures in PBEsol, corrected for its size, and set against HSE06's band edges, with the 4f electrons of Tm held in the core, as many as Tm³⁺ has", "program": "VASP 6.6.1, with our DFT code for the band edges and the permittivity, and pydefect 0.10.1 for the correction", "known_error": "This sort of defect wasn't checked systematically, but donors' levels deeper than 0.1 eV were 0.4 eV from measured ones on average, and anion vacancies' 0.6 eV; any level at which the 4f shell of Tm gains or loses an electron is missing, and so is any charge that needs one; formation energies were 0.5 eV off for Schottky and Frenkel pairs, nearly all in halides, and a like calculation of neutral oxygen vacancies was 0.8 eV off."}, "notes": ["Charges from +2 to 0 were calculated, in a supercell of 48 atoms whose images lie 9.6 Å apart. There, at one mean-value k-point, away from Γ, VASP relaxed eleven defect structures with PBEsol, and then, with r²SCAN, the best at each charge that the defect held. A relaxation stops, often at its first step in the second functional, once it is predicted to gain under 4 meV more in the first or 8 meV in the second, and that gain is counted. One that runs out of steps may have up to 50 meV left. The size correction (after Kumagai and Oba) uses a static permittivity of 19 to 32 by axis.", "The band edges are HSE06's, by our DFT code, 2.1 eV apart. Aligned by the mean electrostatic potential, HSE06's valence-band top lies 0.37 eV below r²SCAN's, and its conduction-band bottom 0.14 eV above r²SCAN's, whose gap is 1.58 eV with the supercell's settings. These values leave out spin–orbit coupling, which narrows the ground state's gap by 0.20 eV. Unless it is said below, a deep level stays put while those edges move, so its depth changes by that edge's shift.", "Only the nearest neighbours are listed, so longer bonds may be left out.", "The remaining notes are on the crystal's structure and ground state.", "r²SCAN puts Cu's and Ag's filled d levels too high, so such a compound's gap is typically 0.6 to 1.1 eV too narrow, and can close.", "With spin–orbit coupling a gap in r²SCAN is usually too narrow, so it needn't be nearer the real one than the gap without."], "caution": "Some of these results are doubtful; see the notes after them.", "structure": {"cell": {"a": 6.045, "b": 12.667, "c": 7.417, "beta": 90.12}, "sites": [["Ag", "4e", 0.1931, 0.2367, 0.3909], ["Pb", "4e", 0.2581, 0.5877, 0.3393], ["As", "4e", 0.2729, 0.5937, 0.8488], ["S", "4e", 0.0958, 0.1277, 0.6556], ["S", "4e", 0.2794, 0.0497, 0.1636], ["S", "4e", 0.381, 0.7159, 0.6434]], "relaxed_in": "r²SCAN", "starting_structure": "a measured one from the Crystallography Open Database"}, "values": {"stable_charges": null, "transition_levels": null, "formation_energy_with_fermi_level_at_valence_band_top_eV": null, "formation_energy_with_fermi_level_in_mid_gap_eV": null}, "ground_state": {"method": "r²SCAN", "program": "our DFT code", "energy_above_hull_meV_per_atom": 0, "magnetic_order": "none"}, "notes_on_the_results": {"notes": ["The defect's levels aren't settled, since at a charge of 0 the whole cell rearranged. Started from the same rearrangement, the perfect supercell gains nothing that matters in PBEsol, so the rearrangement is the defect's own, and reaches too far for this cell.", "The study goes on without counting those runs of the defect, so none of the numbers below is settled. That leaves no calculated state at a charge of 0, though one there may be stable. It may lie far lower, so any formation energy below may be far too high, and any charge beyond those that were calculated is a guess. As the Fermi level rises through the gap, the defect's charge goes from +2 to +1, then 0. (+2/+1) lies 1.59 eV above the valence-band top and 0.50 eV below the conduction-band bottom. (+1/0) isn't settled: at a charge of 0, a state that holds its electron may be missing. It isn't known whether the defect can turn negative.", "At a charge of +2, it has 7 S at 2.69 to 3.10 Å, where Ag had 4 S at 2.47 to 2.96 Å, and lies 0.6 Å off the site, and one S atom has moved 1.2 Å towards the defect's site. At a charge of +1, with one unpaired electron and 65% of the atoms' spin on two Pb, one As and one S, it has 6 S at 2.69 to 2.83 Å, where Ag had 4 S at 2.47 to 2.96 Å, and lies 0.3 Å off the site, and 2 S atoms have moved 0.7 to 1.0 Å towards the defect's site.", "Formation energy, not settled: 1.64 eV with the Fermi level in mid-gap (−0.45 eV at the valence-band top and 3.22 eV or less at the conduction-band bottom), under the conditions of growth that favour the defect most, with chemical potentials, counted from the elements at 0 K, of −5.55 eV for Tm and −0.08 eV for Ag, in equilibrium with solid As₄S₄ from the Materials Project, solid PbS from the Materials Project, solid Ag₂AsS₂ from the Materials Project and solid PbTm₂S₄ from the Materials Project. Where the energy is below zero, the defect would form until it had moved the Fermi level.", "At a charge of +1 the defect can capture a hole from the valence-band top, which frees 1.59 eV. Its luminescence isn't settled, since its levels aren't, so these numbers are only for information. The atoms then move, by 20.2 amu^½ Å in mass-weighted distance, and give 0.50 eV to phonons, so the emission peaks at 1.09 eV. By the forces that set off that motion, the phonons' mean energy is 19 meV, and so the Huang–Rhys factor is 26. That makes the band 0.23 eV wide at half its height in the cold, and 0.39 eV at 300 K. The two states' parabolas cross 0.60 eV up, which is the classical barrier to capture without light. Any error in HSE06's gap passes into these energies.", "At a charge of 0 at least one starting structure didn't settle, or rearranged the whole cell, and is left out. The 4f electrons of Tm are held in the core, so any band edge, level or trapping that they would bring is left out. Not every starting structure settled in the search for a distortion that traps an electron at a charge of +2, so a lower state at a charge of +1 may have been missed.", "These further numbers aren't settled. A state at a charge of 0 isn't counted, since the whole cell rearranged. If it is counted, then by r²SCAN's own states, at +2, +1 and 0, the metastable (+1/0) lies 0.89 eV below the conduction-band bottom, and (+2/0) lies 0.69 eV below the conduction-band bottom.", "The remaining notes are on the crystal's structure and ground state.", "The ground state's band edges weren't searched for again with spin–orbit coupling, so its gap with that may be too wide."]}, "run_times": {"this_property": ["Our DFT code, r²SCAN single point (24 atoms, 18 k-points): 18 s on 4 vCPUs (Intel Xeon).", "Our DFT code, HSE06 single point with band energies (24 atoms, 18 k-points, bands at 3 k-points): 1.7 min on 32 vCPUs (Intel Xeon).", "Our DFT code, r²SCAN single point with band energies (24 atoms, 32 k-points, bands at 4 k-points): 9 s on 16 vCPUs (Intel Xeon).", "Our DFT code, r²SCAN DFPT Γ-point phonons, permittivity and Born charges with their ground state (24 atoms, 36 k-points, further k-points of its own for the field's response): 3.0 min on 16 vCPUs (Intel Xeon).", "pydefect, finite-size charge corrections, 11 runs: 2 to 4 s each on 4 vCPUs, summing to 32 s.", "Its runs, timed or not, include those on the perfect crystal, and any on an element, but not those behind its hull of competing phases."]}}